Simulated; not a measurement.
{"material": "amorphous SiO₂/largely crystalline HfO₂ with an oxide layer of 50% Ca and 50% Mg, at 10.9×10¹⁴ cations/cm²", "family": "thinner and thicker dipole layers between amorphous silica and largely crystalline hafnia", "design": {"dopant": "Ca", "codopant": "Mg", "share": 50, "cations": 12}, "added_cations_1e14_per_cm2": {"Ca": 5.44, "Mg": 5.44}, "method": "Learned potentials made this structure. NEP89 quenched the two films, and PET-MAD relaxed them, and then, with every mass set to 25 u, melted the middle of the stack at 5000 K, held it at 3200 K for 4.5 ps, cooled it to 1400 K in 9 ps and then to 100 K, and relaxed it. r²SCAN at 500 eV (PAW, Γ point, dipole correction) then relaxed it for up to 12 steps, towards 0.12 eV/Å. Atoms tagged 0 stayed where the potentials put them, and those tagged 2 moved as one body. The undoped stacks' and crystalline oxides' values were calculated beforehand in the DFT code, with the same PAW files. A threshold shift is the vacuum step of a blank, which is the same stack with a layer of HfO₂, less this stack's. The blank's layer has as many cations as this one. What HSE06 adds to the blank is taken from a blank with eight. No cell was tested for whether bonds still join the silica to the hafnia.", "check_against_measurements": "At this dose the method failed its check. With La, Al and Y, mean shifts from the blank were 0.37 V off, where predicting no shift gives 0.29, though the three came out in the measured order. From the stack with no layer, which wasn't the check's zero, they were 0.20 V off. The measured values were interpolated or scaled from other doses, and the other elements and quantities are unchecked at this one. No measured shift was compared for Ca. Measured with Mg alone, in other stacks: −0.2 V (Ritzenthaler et al., ICICDT 2015) and −0.5 V (Sato et al., VLSI Symposium 2008), both at unknown doses.", "limits": "There is no silicon channel, gate metal or fixed charge, and the layer was put at the interface by hand. The potentials have no explicit long-range electrostatics. PET-MAD's energies favour large dipoles more than r²SCAN's do, so it probably exaggerates differences between layers. The slab's free faces can set its gap. The melt's height is fixed by an assumed volume for each oxide, which the added thickness mostly repeats.", "note": "This is one small glass. Its step scatters from glass to glass by 0.6 to 1.2 V, depending on the layer, so only the mean of many is a prediction. A state's shares are as the DFT code divides it among the atoms, and another division would give other shares.", "zero_of_the_shifts": "The blank only adds HfO₂ to HfO₂, which should shift nothing, yet its vacuum step lies 0.41 ± 0.05 V from that of the stack with no layer, for an unknown cause. So the zero of these shifts is unsure by about that much, and those from the blank were mostly more negative than the measured ones.", "threshold_shift_of_all_cells_V": {"mean": -1.0, "standard_error": 0.08, "cells": 127, "mean_from_the_stack_with_no_layer": -0.579}, "r2SCAN": {"vacuum_step_hafnia_less_silica_eV": -0.785, "slab_gap_eV": 4.223, "highest_filled_state_shares": {"Si": 0.0, "O": 0.95, "Hf": 0.05, "Mg": 0.0, "Ca": 0.0}, "lowest_empty_state_shares": {"Si": 0.0, "O": 0.45, "Hf": 0.46, "Mg": 0.03, "Ca": 0.06}, "threshold_shift_V": -0.529, "largest_force_left_eV_per_angstrom": 0.368, "dopants": {"Ca": {"effective_coordination_number": 4.97, "oxygen_bond_angstrom": 2.356, "share_of_its_oxygens_on_Si": 0.39, "share_of_its_oxygens_on_Hf": 0.75}, "Mg": {"effective_coordination_number": 3.98, "oxygen_bond_angstrom": 1.992, "share_of_its_oxygens_on_Si": 0.47, "share_of_its_oxygens_on_Hf": 0.63}}, "Si_O_Si_bridges": 40, "oxygens_on_one_Si": 16, "O_O_bonds": 0}, "structure_from_the_learned_potentials": {"cell_angstrom": [10.5, 10.5, 29.0], "elements": "Si Si Si Si O Si O O O O O O O O Si O Si O O O O Si Si O Si O Si Si O Si O Si O O Si O O Si Si O Si O O O Si O Si O O O O O O O O Si O O O Si O O O O O O Si O O O Si O O O O Hf Hf Hf O O Hf O Hf O Hf O O Hf O O Hf Hf O O Hf Hf O O Hf Hf O O O O Hf O O Hf O Hf O O Hf O O O O O O O Hf O O O O Hf Hf O O O O O Hf Hf O O O O O O O O Hf Hf Mg O O O O Mg Ca O Ca Ca Mg Mg Ca O O Mg Ca O Ca O O Mg O O", "tags": "101101010100101010011001100100000010100100011100110111110010110101011110122222222111122111122121111111221112212121212212111211212211122212122222111111111111111111111111", "positions_angstrom": [[4.6, 2.674, 15.788], [0.029, 0.477, 6.116], [5.481, 1.175, 10.859], [1.959, 2.682, 9.593], [0.359, 4.674, 5.477], [8.489, 4.044, 11.379], [9.82, 3.483, 7.499], [9.431, 3.154, 12.306], [0.684, 6.24, 7.686], [7.629, 8.667, 11.939], [0.181, 1.954, 5.464], [3.672, 9.9, 7.768], [8.984, 5.706, 11.427], [10.15, 7.222, 5.488], [4.779, 3.687, 9.396], [7.643, 7.976, 5.566], [0.174, 5.32, 8.884], [6.54, 6.491, 7.364], [8.519, 3.264, 5.196], [4.796, 10.405, 10.048], [1.537, 1.985, 10.973], [5.299, 6.483, 8.376], [2.772, 0.63, 7.166], [1.354, 8.46, 14.66], [8.089, 10.065, 11.208], [7.267, 3.893, 7.418], [9.726, 9.904, 8.637], [2.424, 9.161, 13.617], [4.418, 3.445, 7.867], [9.18, 8.419, 5.992], [9.658, 9.838, 5.316], [4.358, 3.107, 6.297], [4.987, 6.878, 5.285], [2.139, 1.494, 8.395], [0.016, 6.31, 11.585], [1.559, 10.446, 6.324], [3.995, 1.327, 16.413], [0.732, 6.16, 6.056], [6.57, 6.749, 5.775], [5.103, 7.925, 9.147], [3.713, 6.039, 5.948], [9.44, 8.628, 7.611], [3.912, 6.239, 7.552], [6.981, 4.305, 11.827], [4.045, 9.234, 9.241], [0.269, 7.943, 11.555], [8.556, 4.02, 8.373], [9.779, 0.637, 7.56], [4.652, 1.599, 12.117], [9.329, 0.008, 12.179], [2.232, 6.563, 5.555], [0.976, 3.881, 9.078], [5.41, 5.262, 9.504], [8.088, 4.682, 15.258], [8.547, 3.369, 9.854], [1.327, 8.998, 10.823], [7.074, 5.351, 5.125], [8.817, 5.601, 8.696], [0.614, 5.649, 12.886], [9.993, 3.36, 5.887], [0.744, 6.02, 10.19], [5.726, 2.478, 9.867], [3.708, 4.437, 5.6], [0.508, 9.766, 9.631], [3.584, 1.677, 6.208], [3.221, 10.362, 14.322], [7.146, 3.866, 5.793], [3.328, 3.504, 10.088], [2.732, 8.642, 10.042], [8.458, 9.971, 9.628], [4.298, 6.923, 14.234], [5.812, 2.971, 5.563], [0.602, 10.283, 20.313], [0.662, 6.657, 23.822], [7.665, 6.657, 23.815], [4.165, 0.038, 22.344], [5.914, 2.703, 23.445], [7.664, 0.04, 22.346], [5.914, 4.173, 22.052], [9.417, 6.702, 21.859], [9.414, 2.702, 23.452], [2.751, 9.318, 17.401], [0.785, 8.676, 16.94], [6.64, 3.402, 18.293], [2.067, 1.258, 15.495], [5.916, 6.701, 21.859], [9.415, 4.173, 22.061], [2.332, 2.601, 19.784], [2.661, 6.605, 17.471], [9.2, 4.569, 17.713], [4.45, 8.024, 17.451], [7.665, 5.288, 22.342], [7.66, 3.85, 23.872], [0.526, 5.558, 20.195], [0.665, 5.29, 22.348], [7.896, 3.275, 16.668], [2.337, 4.365, 18.626], [5.523, 6.42, 18.204], [9.061, 0.334, 16.383], [2.479, 9.765, 19.41], [2.079, 1.13, 18.629], [4.28, 2.775, 19.599], [2.411, 1.454, 21.862], [2.413, 9.426, 22.061], [9.529, 0.886, 19.554], [1.098, 8.007, 19.022], [4.055, 0.042, 20.274], [0.662, 0.04, 22.348], [5.916, 1.45, 21.862], [2.336, 4.797, 16.51], [2.411, 6.704, 21.864], [1.554, 2.991, 16.231], [4.164, 5.289, 22.343], [9.131, 2.114, 15.536], [4.166, 6.655, 23.818], [3.222, 5.856, 14.861], [9.413, 9.425, 22.056], [4.165, 3.848, 23.87], [5.609, 9.563, 17.641], [5.915, 9.422, 22.055], [5.03, 4.392, 18.647], [7.877, 0.028, 20.224], [7.818, 5.293, 20.255], [0.664, 1.408, 23.823], [6.212, 2.498, 15.599], [9.466, 4.444, 19.64], [2.414, 2.702, 23.448], [0.656, 5.448, 15.654], [7.663, 9.099, 23.872], [0.661, 9.1, 23.873], [3.726, 7.994, 19.517], [0.015, 2.703, 19.766], [2.341, 6.366, 19.489], [2.413, 7.952, 23.449], [4.165, 9.097, 23.872], [0.664, 3.85, 23.875], [4.804, 7.929, 15.422], [7.664, 1.407, 23.822], [4.141, 5.489, 20.243], [4.164, 1.406, 23.817], [2.414, 4.175, 22.059], [9.414, 1.453, 21.865], [5.915, 7.951, 23.445], [9.413, 7.951, 23.445], [0.055, 1.525, 12.156], [9.707, 7.712, 16.443], [0.533, 0.025, 15.982], [3.37, 7.869, 13.207], [1.272, 1.844, 13.734], [2.922, 2.079, 12.636], [5.489, 10.226, 15.433], [4.347, 4.01, 16.744], [6.158, 4.068, 13.795], [6.67, 6.582, 11.525], [8.64, 9.26, 13.555], [1.47, 6.56, 14.277], [9.624, 8.215, 20.018], [3.853, 2.948, 14.39], [9.846, 9.842, 18.109], [5.402, 7.081, 20.064], [10.366, 3.676, 14.335], [1.8, 9.778, 12.197], [5.86, 0.95, 19.278], [6.953, 0.697, 11.315], [7.84, 9.942, 15.136], [9.327, 5.878, 16.235], [8.411, 1.515, 17.925], [5.473, 6.229, 13.401]]}, "structure_after_r2SCAN": {"cell_angstrom": [10.5, 10.5, 29.0], "elements": "Si Si Si Si O Si O O O O O O O O Si O Si O O O O Si Si O Si O Si Si O Si O Si O O Si O O Si Si O Si O O O Si O Si O O O O O O O O Si O O O Si O O O O O O Si O O O Si O O O O Hf Hf Hf O O Hf O Hf O Hf O O Hf O O Hf Hf O O Hf Hf O O Hf Hf O O O O Hf O O Hf O Hf O O Hf O O O O O O O Hf O O O O Hf Hf O O O O O Hf Hf O O O O O O O O Hf Hf Mg O O O O Mg Ca O Ca Ca Mg Mg Ca O O Mg Ca O Ca O O Mg O O", "tags": "101101010100101010011001100100000010100100011100110111110010110101011110122222222111122111122121111111221112212121212212111211212211122212122222111111111111111111111111", "positions_angstrom": [[4.293, 3.376, 15.654], [0.029, 0.477, 6.116], [5.454, 1.189, 10.927], [1.918, 2.717, 9.595], [0.359, 4.674, 5.477], [8.468, 4.154, 11.36], [9.82, 3.483, 7.499], [9.364, 3.238, 12.293], [0.684, 6.24, 7.686], [7.655, 8.752, 11.988], [0.181, 1.954, 5.464], [3.672, 9.9, 7.768], [9.092, 5.785, 11.428], [10.15, 7.222, 5.488], [4.75, 3.712, 9.402], [7.643, 7.976, 5.566], [0.136, 5.366, 8.879], [6.54, 6.491, 7.364], [8.519, 3.264, 5.196], [4.844, 10.438, 10.033], [1.486, 2.079, 10.985], [5.299, 6.483, 8.376], [2.772, 0.63, 7.166], [1.243, 8.885, 14.515], [8.118, 10.15, 11.282], [7.267, 3.893, 7.418], [9.726, 9.904, 8.637], [2.286, 9.65, 13.516], [4.418, 3.445, 7.867], [9.18, 8.419, 5.992], [9.658, 9.838, 5.316], [4.358, 3.107, 6.297], [4.987, 6.878, 5.285], [2.139, 1.494, 8.395], [0.132, 6.367, 11.514], [1.559, 10.446, 6.324], [3.778, 2.0, 16.323], [0.732, 6.16, 6.056], [6.57, 6.749, 5.775], [5.105, 7.938, 9.14], [3.713, 6.039, 5.948], [9.44, 8.628, 7.611], [3.912, 6.239, 7.552], [6.968, 4.543, 11.729], [4.07, 9.27, 9.253], [0.464, 7.996, 11.705], [8.556, 4.02, 8.373], [9.779, 0.637, 7.56], [4.559, 1.511, 12.189], [9.318, 0.1, 12.268], [2.232, 6.563, 5.555], [0.916, 3.938, 9.138], [5.398, 5.269, 9.487], [7.61, 5.33, 14.878], [8.509, 3.407, 9.86], [1.359, 9.118, 10.834], [7.074, 5.351, 5.125], [8.817, 5.601, 8.696], [0.917, 5.611, 12.663], [9.993, 3.36, 5.887], [0.737, 6.245, 10.054], [5.665, 2.524, 9.968], [3.708, 4.437, 5.6], [0.524, 9.723, 9.582], [3.584, 1.677, 6.208], [2.987, 10.858, 14.305], [7.146, 3.866, 5.793], [3.282, 3.565, 10.058], [2.78, 8.738, 10.109], [8.5, 10.03, 9.683], [4.165, 7.45, 14.014], [5.812, 2.971, 5.563], [-0.093, 11.209, 19.857], [-0.128, 7.566, 23.389], [6.875, 7.566, 23.382], [3.374, 0.947, 21.911], [5.124, 3.612, 23.012], [6.874, 0.949, 21.913], [5.124, 5.082, 21.619], [8.626, 7.611, 21.426], [8.623, 3.611, 23.018], [2.106, 10.178, 16.932], [0.297, 9.122, 16.449], [6.511, 4.271, 18.237], [1.781, 1.624, 15.695], [5.125, 7.61, 21.426], [8.625, 5.083, 21.627], [1.704, 3.343, 19.291], [1.885, 7.472, 17.062], [8.708, 5.59, 17.322], [3.823, 8.754, 17.011], [6.875, 6.197, 21.908], [6.87, 4.759, 23.439], [-0.282, 6.386, 19.777], [-0.126, 6.199, 21.914], [7.583, 4.031, 16.381], [1.573, 5.162, 18.302], [4.834, 7.19, 17.85], [8.616, 1.026, 16.027], [1.714, 10.553, 18.96], [1.384, 1.939, 17.985], [3.645, 3.646, 19.135], [1.621, 2.363, 21.429], [1.623, 10.335, 21.628], [8.742, 1.683, 19.131], [0.377, 8.788, 18.602], [3.191, 1.007, 19.81], [-0.128, 0.949, 21.914], [5.126, 2.359, 21.428], [1.977, 5.478, 16.272], [1.62, 7.614, 21.43], [1.496, 3.611, 15.913], [3.374, 6.198, 21.91], [8.972, 2.914, 15.45], [3.376, 7.564, 23.384], [3.071, 6.454, 14.726], [8.623, 10.334, 21.622], [3.375, 4.757, 23.437], [5.004, 10.194, 17.384], [5.125, 10.332, 21.622], [4.813, 5.21, 18.538], [7.075, 0.867, 19.817], [6.946, 6.262, 19.812], [-0.127, 2.317, 23.389], [5.92, 3.197, 15.524], [8.606, 5.266, 19.23], [1.624, 3.611, 23.014], [0.335, 6.058, 15.29], [6.872, 10.008, 23.439], [-0.129, 10.009, 23.44], [2.964, 8.84, 19.088], [-0.801, 3.52, 19.236], [1.596, 7.138, 19.109], [1.623, 8.862, 23.016], [3.375, 10.006, 23.438], [-0.126, 4.759, 23.442], [4.639, 8.546, 15.129], [6.874, 2.316, 23.388], [3.433, 6.341, 19.829], [3.373, 2.315, 23.383], [1.624, 5.084, 21.625], [8.623, 2.362, 21.432], [5.124, 8.86, 23.012], [8.623, 8.86, 23.012], [0.034, 1.617, 12.214], [9.208, 8.447, 15.433], [0.032, 0.482, 15.636], [3.211, 8.379, 13.014], [1.176, 2.11, 13.788], [2.872, 2.277, 12.73], [5.211, 10.931, 15.001], [4.052, 4.7, 16.645], [5.858, 4.536, 13.579], [6.731, 6.822, 11.416], [8.491, 9.404, 13.772], [1.359, 7.033, 13.869], [8.845, 9.014, 19.557], [3.786, 3.557, 14.14], [9.08, 10.47, 17.733], [4.647, 8.016, 19.651], [10.451, 4.017, 14.121], [1.66, 10.155, 12.08], [5.125, 1.631, 18.716], [6.944, 0.754, 11.347], [7.414, 10.662, 14.791], [8.939, 6.542, 15.61], [7.678, 2.129, 17.475], [5.278, 6.706, 13.151]]}, "run_times": ["melt and quench of 2 cells with the learned potential PET-MAD, 64 runs (168 atoms): 3,122 to 6,261 s each on 4 vCPUs (AMD EPYC, Intel Xeon).", "r²SCAN relaxation, 127 runs (168 atoms): 114 to 1,164 s each on 16 vCPUs (AMD EPYC, Intel Xeon).", "HSE06 single point, 4 runs (168 atoms): 612 to 856 s each on 16 vCPUs (AMD EPYC, Intel Xeon)."]}